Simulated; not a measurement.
{"formula": "K7N12Cl", "space_group": "R-3", "property": "electric field gradients and quadrupole couplings", "method": {"name": "r²SCAN", "program": "dft", "known_error": "In our tests on 74 crystals, none a known magnet or with a U, 83 quadrupole couplings lay typically 10% from the measured ones, but small ones can be far off, and in four salts with nearly degenerate d orbitals Fe's Mössbauer splittings were mostly 1.6 to 3 times too large."}, "notes": ["The gradients are for atoms at rest. Vzz is the tensor's principal value of largest size. A coupling is the size of eQVzz/h, for the isotope's tabulated quadrupole moment Q (Stone, IAEA, INDC(NDS)-0833, 2021). A site's number counts its element's sites in the structure's order.", "The gradients are those of the magnetic state, whose order, uneven filling of the orbitals or slight distortion can give a site a gradient or an asymmetry that the structure's symmetry forbids. Where it makes a site's atoms differ, the largest is given. An NQR line leaves out the hyperfine field of that order, which would split it.", "The remaining notes are on the crystal's structure and ground state.", "r²SCAN can give a metal moments that are too large, or that the real one lacks, and can choose the wrong order."], "caution": "The crystal's structure or ground state is in some doubt; see the notes after the results.", "values": {"sites": {"K1": {"Vzz_1e21_V_per_m2": 0.01}, "K2": {"Vzz_1e21_V_per_m2": 2.22, "asymmetry": 0.49, "isotope": "39K", "quadrupole_coupling_size_MHz": 3.23, "highest_NQR_line_MHz": 1.68}, "N1": {"Vzz_1e21_V_per_m2": -5.15, "asymmetry": 0.15, "isotope": "14N", "quadrupole_coupling_size_MHz": 2.55, "highest_NQR_line_MHz": 2.0}, "N2": {"Vzz_1e21_V_per_m2": -5.26, "asymmetry": 0.17, "isotope": "14N", "quadrupole_coupling_size_MHz": 2.6, "highest_NQR_line_MHz": 2.06}, "Cl": {"Vzz_1e21_V_per_m2": -1.13, "asymmetry": 0.0, "Vzz_axis": "along c", "isotope": "35Cl", "quadrupole_coupling_size_MHz": 2.24, "highest_NQR_line_MHz": 1.12}}}, "structure": {"cell": {"a": 11.463, "c": 11.065}, "sites": [["K", "3a", 0, 0, 0], ["K", "18f", 0.0631, 0.2466, 0.6487], ["N", "18f", 0.0103, 0.2379, 0.1381], ["N", "18f", 0.0806, 0.2253, 0.207], ["Cl", "3b", 0, 0, 0.5]], "relaxed_in": "r²SCAN", "starting_structure": "a calculated one from the Alexandria database"}, "ground_state": {"method": "r²SCAN", "program": "dft", "energy_above_hull_meV_per_atom": 44, "magnetic_order": "ferromagnetic", "kind_of_order_is_decided_in_this_method": false}, "notes_on_the_results": {"notes": ["By Löwdin's projections, Cl's p orbital along the axis of Vzz holds 1.94 electrons, and the two across it 1.94 each on average. These counts move charge from anions to cations, so they compare only between sites with like neighbours, and to about 0.03 electron. In our tests an imbalance of under 0.2 electron followed the gradient poorly.", "At K1, K2, N1 and N2, a coarser mesh of k-points may change the gradient by up to a quarter, or by 0.04 × 10²¹ V/m² where it is small.", "At K1 the asymmetry comes out as 0.00, and 39K's coupling and highest NQR line as 0.0093 and 0.0046 MHz. Only Vzz is given as a value, and it shows only that the gradient is near zero, since in a metal so small a one may be mostly the k-mesh's noise.", "The remaining notes are on the crystal's structure and ground state.", "The magnetic order is undecided, since the lowest states are too close to rank with confidence."]}, "run_times": {"this_property": ["r²SCAN single point with electric field gradients, 2 runs (20 atoms, spin-polarised): 49 s (250 k-points) and 93 s (540 k-points) on 16 vCPUs (Intel Xeon).", "r²SCAN single point (20 atoms, 250 k-points, spin-polarised): 67 s on 16 vCPUs (Intel Xeon).", "Together these used 56 vCPU-minutes."]}}